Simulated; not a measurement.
{"formula": "Y2WIr3", "space_group": "P6_3/mmc", "property": "relaxed structure and formation energy", "method": {"name": "r²SCAN", "program": "dft", "known_error": "On alloys and other crystals with few anions or none in our tests, it missed measured formation enthalpies by 0.05 eV per atom and volumes by 1.5% on average. Its competing phases and elements may have used any of our builds. Put on one zero, their energies agreed within 0.13 meV per atom in nine of ten, but about one magnetic run in fifty ended in another state."}, "notes": ["A learned potential took the relaxation's first steps, and DFT finished it. No distortion of lower symmetry was looked for, except any that an order of spins or orbitals brings, so the crystal may be unstable against one.", "The values with spin–orbit coupling rest on a further run, with no atom moved. All the others leave it out.", "The hull is built from a list of measured and predicted phases of these elements, in the same method. Most of those were relaxed by a learned potential and then loosely by DFT, which in a few left the potential's cell as it was.", "In our tests the cohesive energies of 22 transition metals missed by 0.4 eV per atom on average, and a compound carries its elements' errors in proportion.", "The states at the Fermi level are averaged over about 0.1 eV.", "The formation energy is relative to hcp Y (ferromagnetic in r²SCAN, unlike the real metal; the moments lower that metal by about 40 meV per Y atom), bcc W and fcc Ir.", "Our list of phases has no other structure of this formula, so none was compared."], "structure": {"cell": {"a": 5.54, "c": 8.252}, "sites": [["Y", "4f", "1/3", "2/3", 0.0635], ["W", "2a", 0, 0, 0], ["Ir", "6h", 0.8295, 0.659, 0.25]], "relaxed_in": "r²SCAN", "before_relaxation": {"source": "a guess, made by putting other elements into another crystal's structure, and relaxing or resizing it with learned potentials", "space_group": "P6_3/mmc", "cell": {"a": 5.538, "c": 8.283}, "sites": [["Y", "4f", "1/3", "2/3", 0.0653], ["W", "2a", 0, 0, 0], ["Ir", "6h", 0.8282, 0.6564, 0.25]]}}, "values": {"formation_energy_eV_per_atom": -0.749, "energy_above_hull_meV_per_atom": 0, "cohesive_energy_eV_per_atom": 7.01, "band_gap_eV": 0.0, "states_at_fermi_level_per_eV_per_atom": 0.81, "unenhanced_sommerfeld_coefficient_mJ_per_K2_per_mol_of_atoms": 1.9, "density_g_per_cm3": 14.21, "volume_Å3_per_atom": 18.28, "magnetic_order": "none", "formation_energy_with_spin_orbit_eV_per_atom": -0.752, "band_gap_with_spin_orbit_eV": 0.0, "states_at_fermi_level_with_spin_orbit_per_eV_per_atom": 0.75, "dimensions_of_bonding": 3, "is_polar": false, "nearest_neighbours_Å": {"W–Ir": 2.63, "Y–Ir": 3.02}, "neighbours": {"Y": "9 Ir (3 at 3.02 and 6 at 3.17 Å), 4 Y (1 at 3.08 and 3 at 3.37 Å) and 3 W at 3.24 Å", "W": "6 Ir at 2.63 Å and 6 Y at 3.24 Å [icosahedron]", "Ir": "2 W at 2.63 Å, 4 Ir (2 at 2.71 and 2 at 2.83 Å) and 6 Y (2 at 3.02 and 4 at 3.17 Å) [icosahedron]"}, "lowest_mixture_of_other_formulas": [{"formula": "YIr2", "space_group": "Fd-3m", "share_of_atoms": 0.6, "formation_energy_eV_per_atom": -0.872, "structure_is_from": "the Materials Project"}, {"formula": "Y4Ir3", "space_group": "R-3m", "share_of_atoms": 0.233, "formation_energy_eV_per_atom": -0.859, "structure_is_from": "Alexandria"}, {"formula": "W", "share_of_atoms": 0.167}], "energy_above_that_mixture_meV_per_atom": -25}, "notes_on_the_results": {"notes": ["The relaxed crystal is itself among the listed phases, one built by analogy with a form of Y₂MnIr₃.", "No lower state came from starting with parallel or opposed spins."]}, "run_times": {"relaxation_and_ground_state": ["The learned potential PET-MAD, first guess at the structure, which DFT may not use (12 atoms): 17 s on 4 vCPUs (AMD EPYC).", "r²SCAN single point, 13 runs (12 atoms): from 9 s (240 k-points, light settings) to 29 s (245 k-points, spin-polarised, light settings) on 4 vCPUs, summing to 3.9 min.", "r²SCAN single point, 5 runs (spin-polarised, light settings): from 19 s (12 atoms, 245 k-points) to 25 s (24 atoms, 120 k-points) on 16 vCPUs (AMD EPYC), summing to 1.9 min.", "r²SCAN relaxation (12 atoms, 245 k-points, 6 steps): 9 s on 16 vCPUs (AMD EPYC).", "r²SCAN single point with band energies (12 atoms, 245 k-points, bands at 95 k-points): 8 s on 16 vCPUs (AMD EPYC).", "r²SCAN single point with density of states (12 atoms, 108 k-points, 864-point k-mesh for the density of states): 21 s on 4 vCPUs (AMD EPYC).", "r²SCAN+SOC single point with density of states (12 atoms, 108 k-points, 864-point k-mesh for the density of states): 24 s on 16 vCPUs (AMD EPYC).", "Together these used 59 vCPU-minutes."]}}